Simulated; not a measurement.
{"formula": "SrGeO3", "space_group": "P-1", "property": "vacancy", "of": {"defect": "O vacancy", "site": ["O", "2i", 0.0426, 0.4141, 0.4035], "charge": 0}, "method": {"name": "r²SCAN supercell, relaxed in a fixed cell", "program": "dft", "known_error": "In 25 pure metals the vacancy's energy was 0.3 eV from the measured one on average and up to 1.1 eV off, and O's in twelve oxides 0.8 eV and up to 1.9; no alloy or metallic compound was checked, and of magnetic compounds only two oxides, whose O vacancies were 0.3 and 0.9 eV too high."}, "notes": ["It is in a supercell of 120 atoms that repeats every 11.7 Å.", "In the compound the chemical potential of O is at most its element's, and wherever it is lower, the vacancy costs less by as much.", "Only the neutral defect was calculated, though in a crystal with a gap a charged one may cost less.", "An element's sites are numbered in the order in which the structure lists them.", "The remaining notes are on the crystal's structure and ground state.", "The gap in r²SCAN is typically 20 to 30% too narrow, by our tests."], "values": {"formation_energy_with_its_atom_put_in_its_element_eV": 3.51, "the_same_with_no_atom_moved_eV": 4.2, "element_as": "O₂ molecules", "change_of_net_moment_muB": 0.0}, "structure": {"cell": {"a": 8.664, "b": 9.956, "c": 11.178, "alpha": 73.93, "beta": 89.95, "gamma": 77.87}, "sites": [["Sr", "2i", 0.0681, 0.1484, 0.1562], ["Sr", "2i", 0.1011, 0.1488, 0.5155], ["Sr", "2i", 0.2483, 0.4979, 0.0105], ["Sr", "2i", 0.2486, 0.5023, 0.5087], ["Sr", "2i", 0.4153, 0.8501, 0.3371], ["Sr", "2i", 0.4237, 0.8425, 0.9858], ["Ge", "2i", 0.0032, 0.4952, 0.7507], ["Ge", "2i", 0.1056, 0.7909, 0.2165], ["Ge", "2i", 0.2406, 0.2034, 0.861], ["Ge", "2i", 0.2546, 0.7949, 0.7108], ["Ge", "2i", 0.4, 0.2037, 0.359], ["Ge", "2i", 0.4972, 0.5068, 0.7487], ["O", "2i", 0.0037, 0.5866, 0.86], ["O", "2i", 0.0426, 0.4141, 0.4035], ["O", "2i", 0.0774, 0.8963, 0.635], ["O", "2i", 0.0903, 0.1094, 0.8434], ["O", "2i", 0.1234, 0.6265, 0.178], ["O", "2i", 0.1308, 0.7631, 0.3757], ["O", "2i", 0.1849, 0.3684, 0.7403], ["O", "2i", 0.2308, 0.8965, 0.1409], ["O", "2i", 0.2436, 0.76, 0.8708], ["O", "2i", 0.2507, 0.2393, 0.0035], ["O", "2i", 0.2732, 0.1024, 0.3294], ["O", "2i", 0.3148, 0.6288, 0.6745], ["O", "2i", 0.3675, 0.2398, 0.5009], ["O", "2i", 0.3836, 0.3672, 0.2382], ["O", "2i", 0.4015, 0.8937, 0.6467], ["O", "2i", 0.42, 0.0971, 0.8444], ["O", "2i", 0.4539, 0.5865, 0.3588], ["O", "2i", 0.4949, 0.4154, 0.903]], "relaxed_in": "r²SCAN", "starting_structure": "a measured one from the Crystallography Open Database"}, "ground_state": {"method": "r²SCAN", "program": "dft", "energy_above_hull_meV_per_atom": 0, "magnetic_order": "none"}, "notes_on_the_results": {"notes": ["Of the sites that DFT relaxed, the cheapest is O2.", "Relaxing moves the nearest atom, Ge, by 0.24 Å inwards.", "The crystal's gap in r²SCAN is 4.13 eV, and the vacancy leaves 2.0 electrons in it, about 1.2 eV above the valence band. Further filled levels lie up to about 0.1 eV above the valence band.", "A learned potential (PET-OMat) gave DFT its first guesses, and found no other low minimum by pushing the atoms around this vacancy. Also relaxed: O1, 0.02 eV higher (its largest move is Ge's 0.27 Å and its highest filled level lies about 1.2 eV above the valence band); O17, 0.06 eV higher (its largest move is Ge's 0.29 Å and its highest filled level lies about 1.2 eV above the valence band); O18, 0.11 eV higher (its largest move is Ge's 0.29 Å and its highest filled level lies about 1.2 eV above the valence band); O6, 0.27 eV higher; O10, 0.27 eV higher; O4, 0.33 eV higher; O15, 0.34 eV higher; O8, 0.34 eV higher; O5, 0.36 eV higher; O9, 0.37 eV higher; O14, 0.38 eV higher; O13, 0.39 eV higher; and 5 more."]}, "run_times": {"this_property": ["The learned potential PET-OMat, relaxations of a supercell with a vacancy (119 atoms, 18 defect positions): 9.7 min on 16 vCPUs (AMD EPYC).", "r²SCAN relaxation in a fixed cell, 3 runs (119 atoms, 4 k-points): from 5 s (6 steps) to 6 s (9 steps) on one H100 GPU, summing to 16 s.", "r²SCAN relaxation in a fixed cell, 23 runs (4 k-points): from 39 s (119 atoms, 7 steps) to 3.8 min (119 atoms, 8 steps) on 16 vCPUs, summing to 28 min.", "r²SCAN single point, 43 runs: from 11 s (60 atoms, 8 k-points) to 92 s (119 atoms, 4 k-points, spin-polarised) on 16 vCPUs, summing to 35 min.", "r²SCAN single point, 17 runs (119 atoms): from 2.1 min (4 k-points, spin-polarised) to 5.2 min (12 k-points) on 4 vCPUs, summing to 57 min.", "r²SCAN single point, 14 runs (119 atoms, 4 k-points): from 4 s to 5 s (spin-polarised) on one H100 GPU, summing to 60 s.", "Together these used 23 vCPU-hours and 75 s of an H100.", "Its runs, timed or not, include those on the perfect crystal, but not any shared ones behind its element's energy."]}}